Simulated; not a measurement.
{"formula": "Be2TeSe", "space_group": "I-42d", "property": "point defect", "of": {"defect": "Se vacancy"}, "method": {"name": "DD-RSH-CAM supercell at one k-point, with the atoms held where r²SCAN left them after a search in PBEsol, and corrected for its size", "program": "VASP 6.6.1, with our DFT code for the band gap and the permittivities, and pydefect 0.10.1 for the correction", "known_error": "Seven anion vacancies' levels were 0.2 eV from measured ones on average."}, "notes": ["VASP then ran DD-RSH-CAM on six of the defect's structures and on the perfect cell, with the atoms held. Those are the states that were stable in r²SCAN or might become so, and the hybrid hasn't tested any other charge. The valence-band top is the perfect cell's highest level, moved by r²SCAN's step from its k-point to the true top, and the gap of 3.3 eV is DD-RSH-CAM's by our DFT code. These values leave out spin–orbit coupling, which narrows the ground state's gap by 0.19 eV. DD-RSH-CAM's share of exact exchange falls from 100% at short range to 16% at long range, which is the inverse of the crystal's electronic permittivity, and is half way between at 0.4 Å.", "The remaining notes are on the crystal's structure and ground state.", "The gap in r²SCAN is typically 20 to 30% too narrow, by our tests.", "With spin–orbit coupling a gap in r²SCAN is usually too narrow, so it needn't be nearer the real one than the gap without."], "caution": "Some of these results are doubtful; see the notes after them.", "structure": {"cell": {"a": 5.412, "c": 10.811}, "sites": [["Be", "8d", 0.2779, 0.25, 0.125], ["Te", "4a", 0, 0, 0], ["Se", "4b", 0, 0, 0.5]], "relaxed_in": "r²SCAN", "starting_structure": "a calculated one from the Alexandria database"}, "values": {"host_band_gap_eV": 3.27, "stable_charges": [2, 1, 0, -2], "transition_levels": [{"charges": "+2/+1", "above_valence_band_eV": 1.66, "below_conduction_band_eV": 1.61}, {"charges": "+1/0", "above_valence_band_eV": 1.73, "below_conduction_band_eV": 1.54}, {"charges": "0/-2", "above_valence_band_eV": 2.78, "below_conduction_band_eV": 0.5}]}, "ground_state": {"method": "r²SCAN", "program": "our DFT code", "energy_above_hull_meV_per_atom": 28, "magnetic_order": "none"}, "notes_on_the_results": {"notes": ["Charges from +2 to −4 were calculated, in a supercell of 48 atoms whose images lie 10.1 Å apart. There, at one mean-value k-point, away from Γ, VASP relaxed 20 defect structures with PBEsol, and then, with r²SCAN, the best at each charge that the defect held. A relaxation stops, often at its first step in the second functional, once it is predicted to gain under 4 meV more in the first or 8 meV in the second, and that gain is counted. One that runs out of steps may have up to 50 meV left. The size correction (after Kumagai and Oba) uses a static permittivity of 8.0.", "As the Fermi level rises through the gap, the defect's charge goes from +2 to +1, then 0, then −2. (+2/+1) lies 1.66 eV above the valence-band top and 1.61 eV below the conduction-band bottom. (+1/0) lies 1.73 eV above the valence-band top and 1.54 eV below the conduction-band bottom. (0/−2) lies 2.78 eV above the valence-band top and 0.50 eV below the conduction-band bottom. It takes more than one electron at once (negative U), and there the charge −1 lies 0.26 eV higher.", "Counting from the valence-band top, the study from r²SCAN's energies, in HSE06's gap of 3.0 eV, has (+2/+1) at 1.35 eV; (+1/0) at 1.44 eV; (0/−2) at 2.54 eV. That puts (+2/+1) 1.60 eV, (+1/0) 1.52 eV and (0/−2) 0.41 eV below HSE06's conduction-band bottom.", "At a charge of +2, its 4 nearest Be (at first 2.26 Å away) move about 0.6 Å outwards. At a charge of +1, with one unpaired electron and 68% of the atoms' spin on four Be, its 4 nearest Be (at first 2.26 Å away) move about 0.25 Å outwards. At a charge of 0, its 4 nearest Be (at first 2.26 Å away) move about 0.15 Å inwards. At a charge of −2, one Be atom nearby moves 2.3 Å, into the empty site, and then has 3 Be at 2.05 to 2.33 Å.", "At a charge of −2 it has in effect become Be on Se's site beside a vacancy of Be. No barrier to that change was calculated, so a plain vacancy may persist, with other levels. Only the nearest neighbours are listed, so longer bonds may be left out.", "The charge +1 is stable by only 0.04 eV, which is within this method's error, so it may not be stable at all."]}, "run_times": {"this_property": ["Our DFT code, r²SCAN DFPT permittivity and Born charges with their ground state (8 atoms, 5×5×5 k-mesh, further k-points of its own for the field's response): 13 s on 16 vCPUs (AMD EPYC).", "Our DFT code, RPA@r²SCAN dielectric matrix at one q-point with its ground state (8 atoms, 4 k-points, 661 empty bands, 150 eV screening cutoff): 12 s on 16 vCPUs (AMD EPYC).", "Our DFT code, DD-RSH-CAM single point (8 atoms, 75 k-points): 25 s on 16 vCPUs (AMD EPYC).", "Our DFT code, DD-RSH-CAM's screened stand-in single point with band energies (8 atoms, 75 k-points, bands at 1 k-point): 36 s on 16 vCPUs (AMD EPYC).", "Our DFT code, r²SCAN single point (8 atoms, 75 k-points): 6 s on 4 vCPUs (Intel Xeon Platinum 8375C).", "Our DFT code, HSE06 single point with band energies (8 atoms, 75 k-points, bands at 1 k-point): 41 s on 16 vCPUs (AMD EPYC).", "Our DFT code, r²SCAN single point with band energies (8 atoms, 147 k-points, bands at 4 k-points): 9 s on 4 vCPUs (AMD EPYC).", "Our DFT code, r²SCAN DFPT Γ-point phonons, permittivity and Born charges with their ground state (8 atoms, 5×5×5 k-mesh, further k-points of its own for the field's response): 16 s on 16 vCPUs (AMD EPYC).", "pydefect, finite-size charge corrections, 27 runs: 2 to 3 s each on 4 vCPUs (AMD EPYC), summing to 59 s.", "Its runs, timed or not, include those on the perfect crystal, and the semilocal search for the defect's structures."]}}